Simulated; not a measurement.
{"formula": "HgP2", "space_group": "R3m", "property": "band gap's change with temperature", "method": {"name": "the non-adiabatic theory of Allen, Heine and Cardona, with r²SCAN's electrons and harmonic phonons from displaced atoms in a supercell", "program": "VASP 6.6.1, with our DFT code for the Born charges, the electronic permittivity and the expansion's effect on the gap; UPET 0.3.1 for the learned potentials; phonopy 4.13.0 to test the phonons; and our own scripts for the force constants, the longest polar waves, Fröhlich's estimate and the expansion", "known_error": "In our tests on tetrahedral group IV, III–V and II–VI semiconductors, 12 slopes near 300 K were typically 12% off measurement, mostly too gentle, and 15 zero-point shifts 40% off (most against the values in Miglio et al., arXiv:2011.12765), mostly too large in size, but other crystals may err far more: in LiH the method missed nearly all of the gap's measured fall from 0 to 300 K."}, "notes": ["Each shift, and each change of the cell, is from the static crystal, whose atoms are at rest. A band edge's shift is positive upward in energy. The edges' wave vectors are the ground state's, and a real or warm crystal may order its valleys otherwise. Excitons, spin–orbit coupling and the phonons' anharmonicity are left out.", "The thermal expansion is by the quasi-harmonic approximation to first order, in the learned potential PET-OMAD, on a structure that the potential relaxed and DFT didn't. Its strains are put on the cell that is given, and DFT gives their effect on the gap.", "That expansion may be far off, as the learned potential that gives it has no dispersion, which layers, chains and molecules need.", "The phonons were calculated in one supercell, of 81 atoms and with one wave vector for its electrons, and interpolated to a mesh of 34×34×34, with a correction for longer polar waves.", "With Hg, spin–orbit coupling can change an edge and its shift.", "The vibrations are calculated without rVV10, in the cell that was relaxed with it.", "In our tests on layered HfS₂ and MoSe₂, the gap's fall from 0 to 300 K at a fixed lattice was a fifth and a half of the measured one (PMC9502516 and PMC8978178), and the expansion made both misses larger.", "The real gap of some compounds of Hg widens with warming. If this is such a crystal, even the slope's sign may be wrong. After our tests, and with our DFT code, this method gave PbTe +0.03 meV/K in all and −0.08 at a fixed lattice, against a measured +0.3 to +0.5 (quoted in arXiv:1809.02643).", "Fröhlich's binding, αħω, is what the field of the polar phonons alone would give a carrier at its band edge, and is only for comparison. Its mass is the square of the mean of √m over directions and over the edge's bands, a polar phonon's energy from the edge.", "A band edge's k is in the reciprocal vectors of the cell that is given.", "The remaining notes are on the crystal's structure and ground state.", "Without spin–orbit coupling, a narrow gap in r²SCAN+rVV10 of a compound of Sb, Te, Hg or Tl can be too wide as well as too narrow."], "caution": "Some of these results are doubtful; see the notes after them.", "structure": {"cell": {"a": 3.263, "c": 22.164}, "sites": [["Hg", "3a", 0, 0, 0], ["P", "3a", 0, 0, 0.1975], ["P", "3a", 0, 0, 0.4753]], "relaxed_in": "r²SCAN+rVV10", "starting_structure": "a calculated one from the Alexandria database"}, "values": {"slope_at_300_K_meV_per_K": null, "zero_point_shift_meV": null, "shift_at_300_K_meV": null, "change_from_0_to_300_K_meV": null, "band_gap_at_300_K_in_r²SCAN+rVV10_eV": null, "by_vibrations_at_a_fixed_lattice": {"slope_at_300_K_meV_per_K": -0.61, "zero_point_shift_meV": -62, "shift_at_300_K_meV": -214}, "valence_edge_at_a_fixed_lattice": {"at": "a point near k = (0.37, 0.23, 1.13)", "slope_at_300_K_meV_per_K": 0.49, "zero_point_shift_meV": 18, "shift_at_300_K_meV": 151}, "conduction_edge_at_a_fixed_lattice": {"at": "a point near k = (0.35, 0, 1.24)", "slope_at_300_K_meV_per_K": -0.13, "zero_point_shift_meV": -44, "shift_at_300_K_meV": -63}, "frohlich_coupling": {"hole": 0.15, "electron": 0.094}, "frohlich_binding_meV": {"hole": 1, "electron": 0.3}, "frohlich_mass_m_e": {"hole": 0.78, "electron": 0.27}, "mean_electronic_permittivity": 16.8, "mean_static_permittivity": 17.7, "mean_polar_phonon_meV": 3, "mean_phonon_meV": 25, "rms_displacement_along_one_axis_pm": {"P": {"0 K": 5.2, "300 K": 10.5}, "Hg": {"0 K": 5.0, "300 K": 19.5}}}, "ground_state": {"method": "r²SCAN+rVV10", "program": "our DFT code", "energy_above_hull_meV_per_atom": 41, "band_gap_eV": 0.71, "band_gap_with_spin_orbit_eV": 0.65, "magnetic_order": "none"}, "notes_on_the_results": {"notes": ["The expansion changes the volume by +0.22% at 0 K and +2.33% at 300 K, by which temperature it has changed a by +0.31% and c by +1.70%.", "That would move the gap by +9 meV at 0 K and −32 meV at 300 K, with a slope of −0.128 meV/K.", "With that expansion the gap's shifts at 0 and 300 K would be −53 and −246 meV, with a slope of −0.741 meV/K. Those totals are too unsure to be among the values, and the shifts at a fixed lattice aren't those of a real crystal.", "Halving that mesh moves the shifts at 0 and 300 K by 1 and 2 meV, and the slope by 0.01 meV/K.", "Another valley lies close to the conduction edge, and may shift differently.", "The valence edge's shift was taken 0.03 Å⁻¹ from it, at the nearest point that the sums' meshes hold, which makes it less sure.", "The conduction edge's shift was taken 0.01 Å⁻¹ from it, at the nearest point that the sums' meshes hold, which makes it less sure.", "A few long sound waves come out imaginary or next to zero from the interpolation, and the imaginary ones are left out.", "Hg moves so far that anharmonicity, which is left out, probably matters at 300 K.", "In VASP's runs for the vibrations, the gap between the wave vectors of the ground state's edges is 0.72 eV before any shift.", "The modes that slide and bend the layers are therefore rough, and so is the slope, which they feed.", "The remaining notes are on the crystal's structure and ground state.", "Another structure of this formula, one built by analogy with a form of CdP₂, in space group Pna2_1, lies 37 meV per atom below the crystal."]}, "run_times": {"this_property": ["Our DFT code, r²SCAN single point (3 atoms, 432 k-points): 6 s on 4 vCPUs (AMD EPYC).", "Our DFT code, r²SCAN DFPT permittivity and Born charges with their ground state (3 atoms, 432 k-points, 4,000-point k-mesh for the density and further k-points of its own for the field's response): 1.9 min on 4 vCPUs (AMD EPYC).", "The learned potential PET-OMAD, relaxation, and quasi-harmonic phonons in supercells (3-atom unit cell): 23 s on 4 vCPUs (Intel Xeon).", "Our DFT code, r²SCAN+rVV10 single point, 4 runs (3 atoms, 722 k-points): 6 to 7 s each on 4 vCPUs (AMD EPYC), summing to 27 s.", "Our DFT code, r²SCAN+rVV10 single point with band energies, 10 runs (3 atoms, 432 k-points): from 5 s (bands at 5 k-points) to 7 s (bands at 31 k-points) on 4 vCPUs (AMD EPYC), summing to 62 s."]}}